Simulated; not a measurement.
{"formula": "Sc3Co2Ga7", "space_group": "P2/m", "property": "Bader charges", "method": {"name": "r²SCAN, with Bader's analysis of the density", "program": "our DFT code", "known_error": "In our tests on over 100 crystals, our DFT code's and VASP's mean charges of an element differed by 0.01 e in the median, and by about 0.3 e at most, in perchlorates, where our DFT code's match a calculation with all the electrons."}, "notes": ["Sites are numbered by element in the order of the structure's list, and are given only where an element's atoms differ by 0.05 e or more.", "A Bader charge is not an oxidation state: in a salt it's usually smaller, and in an alloy it also counts how the atoms share the space.", "Our own script averages the atoms' charges, and gives any maximum of the density on a bond between two like atoms of a non-metal or metalloid to those atoms.", "Electrons between the atoms, as in an electride, count as an atom's unless the density has a maximum there.", "The remaining notes are on the crystal's structure and ground state.", "r²SCAN puts the magnetic metals Cr, Fe and Co too low in energy beside many of their compounds, so one that has been made can seem unstable, most of all where that element is among its competing phases."], "caution": "The crystal's structure or ground state is in some doubt; see the notes after the results.", "values": {"mean_charges_e": {"Sc": 1.55, "Co": -0.83, "Ga": -0.43}, "charges_of_unlike_sites_e": {"Sc1": 1.42, "Sc2": 1.61, "Ga1": -0.65, "Ga2": -0.78, "Ga3": -0.19, "Ga4": -0.2}, "mean_basin_volumes_Å3": {"Sc": 11.9, "Co": 16.2, "Ga": 18.7}}, "structure": {"cell": {"a": 3.994, "b": 3.971, "c": 12.709, "beta": 98.98}, "sites": [["Sc", "1a", 0, 0, 0], ["Sc", "2n", 0.3175, 0.5, 0.6388], ["Co", "2m", 0.1284, 0, 0.261], ["Ga", "1e", 0.5, 0.5, 0], ["Ga", "2m", 0.2219, 0, 0.443], ["Ga", "2m", 0.4174, 0, 0.8318], ["Ga", "2n", 0.0831, 0.5, 0.1676]], "relaxed_in": "r²SCAN", "starting_structure": "a calculated one from the Alexandria database"}, "ground_state": {"method": "r²SCAN", "program": "our DFT code", "energy_above_hull_meV_per_atom": 74, "magnetic_order": "antiferromagnetic"}, "notes_on_the_results": {"notes": ["The remaining notes are on the crystal's structure and ground state.", "Only some starts reach its moments, and DFT often gives such a metal moments that the real one lacks, so this one's may not be real."]}, "run_times": {"this_property": ["Our DFT code, r²SCAN single point with Bader charges (24 atoms, 243 k-points, spin-polarised): 3.3 min on 16 vCPUs (Intel Xeon)."]}}